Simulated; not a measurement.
{"material": "amorphous Ge₃₅S₃₅Te₃₀", "family": "infrared chalcogenide glasses", "design": {"base": "S", "second": "Ge", "second_percent": 35, "third": "Te", "third_percent": 30, "fourth": null, "fourth_percent": 0}, "nominal_atomic_percent": {"Ge": 35.0, "S": 35.0, "Te": 30.0}, "method": "One cell of this glass, which learned potentials quenched from the melt and DFT then relaxed. One cell's values scatter about the glass's. The melts were cooled under a load, which was chosen to bring six trial glasses near their measured densities. So fast a quench leaves more disorder than a real glass has, and the composition may really crystallise or unmix. VASP then calculated the cells in r²SCAN+rVV10 at one k-point, without spin. A cell counts as relaxed if no force is over 0.15 eV/Å. A learned potential proposes how the ions follow a strain or a field, and directions in which it slides are pinned. That can leave one cell's modulus a fifth too high. The moduli are Voigt's averages, an upper bound. Neighbours are counted within 0.4 Å of the sum of their covalent radii but not across four-membered rings, and their means are over the atoms. The mean bond length averages each kind of bond's median. The formation energy is from the elements' crystals and molecules, whose runs had their own cutoff and k-meshes, with no correction. The electrons' responses are plain r²SCAN's. The spectrum is of independent electrons on a finer mesh, with the empty bands raised by HSE06's shift. Tauc's line is fitted where α is 100,000 to 400,000 per cm. The index is at 1550 nm, from that spectrum alone. The index leaves out the defects' absorption, below the Tauc gap or under 0.25 eV in r²SCAN. A nearly gapless cell's index can be a fifth from the others'.", "check_against_measurements": {"summary": "Against measurements on chalcogenide films and glasses, this method's mean error, and its root-mean-square error in a change, were: density 3% low and 4% (32 cases, and 1 with no value); Young's modulus 14% low and 20% (32 cases); index 7% high and 11% (18 cases); dielectric constant κ 4% high and 24% (8 cases, and 2 with no value); Tauc gap 22% low and 29% (27 cases). Over amorphous materials of all sorts, they were 1% high and 2% for 50 bond lengths, and 1% high and 13% for 53 coordination numbers. Between like materials the Tauc gap did no better than predicting no change. There were too few cases to judge dielectric constant κ. No formation energy or thermal conductivity was compared.", "properties": {"density": {"bar": "met", "least_change_taken_as_resolved": "10%"}, "Young's modulus": {"bar": "missed, with an error in a change of 20%, against a bar of 13% and 44% for predicting no change", "least_change_taken_as_resolved": "22%"}, "refractive index": {"bar": "missed, with an error in a change of 11%, against a bar of 3.5% and 22% for predicting no change", "least_change_taken_as_resolved": "13%"}, "mean bond length": {"bar": "missed, with an error in a change of 2.7% among films, against a bar of 2% and 22% for predicting no change", "least_change_taken_as_resolved": "4%"}, "mean coordination number": {"bar": "missed, with an error in a change of 13% (15% among films), against a bar of 10% and 69% for predicting no change", "least_change_taken_as_resolved": "17%"}}, "failed": {"Tauc gap, between like materials": "an error in a change of 29%, against a bar of 9% and 24% for predicting no change"}}, "atoms_in_the_cell": {"Ge": 35, "S": 35, "Te": 30}, "density_g_per_cm3": 4.167, "youngs_modulus_gpa": 19.706, "mean_coordination": 2.68, "mean_bond_length_angstrom": 2.436, "formation_energy_ev_per_atom": -0.112, "static_dielectric_constant": 15.647, "refractive_index": 3.061, "tauc_gap_ev": 0.928, "bulk_modulus_gpa": 14.867, "shear_modulus_gpa": 7.703, "electronic_dielectric_constant": 8.537, "hse06_gap_between_levels_at_gamma_ev": 1.09, "failures": [], "structure_from_the_learned_potential": {"cubic_cell_side_angstrom": 14.422, "positions_angstrom": {"Ge": [[7.7, 8.215, 9.323], [5.276, 3.391, 8.44], [5.799, 1.661, 11.414], [5.82, 12.567, 4.502], [7.438, 11.703, 1.172], [7.114, 10.642, 6.994], [13.849, 12.944, 4.179], [6.587, 7.18, 7.262], [10.417, 3.834, 13.474], [3.891, 6.304, 4.638], [11.053, 12.256, 1.363], [9.923, 4.709, 2.447], [0.215, 9.628, 11.149], [12.362, 1.071, 13.199], [2.552, 2.734, 2.226], [4.457, 13.464, 2.156], [2.091, 10.871, 12.333], [0.694, 14.024, 11.33], [3.197, 0.554, 9.525], [10.261, 5.91, 9.006], [14.375, 2.217, 5.536], [7.528, 6.315, 5.074], [4.129, 8.165, 10.507], [13.897, 4.525, 13.254], [6.236, 4.574, 2.259], [13.789, 6.951, 7.754], [7.939, 4.29, 13.364], [11.098, 10.498, 12.47], [8.439, 9.353, 12.989], [8.634, 2.739, 9.592], [9.419, 11.776, 4.352], [10.902, 6.741, 5.602], [11.004, 0.023, 5.753], [1.57, 7.717, 13.567], [0.919, 7.766, 4.439]], "S": [[5.565, 12.595, 0.385], [7.337, 11.136, 3.495], [7.375, 10.452, 9.178], [3.05, 6.829, 12.13], [9.055, 13.161, 0.772], [9.288, 10.846, 6.371], [9.022, 11.294, 12.061], [2.601, 7.414, 3.008], [5.969, 6.851, 3.511], [8.748, 4.897, 10.277], [13.96, 8.223, 12.721], [12.174, 8.187, 6.758], [12.27, 11.545, 14.05], [9.446, 13.966, 4.153], [10.472, 8.46, 13.16], [5.925, 0.111, 3.512], [9.177, 7.79, 4.629], [12.019, 1.876, 5.177], [3.979, 11.771, 3.596], [11.922, 5.511, 13.658], [14.285, 2.392, 13.712], [12.95, 14.265, 11.303], [5.016, 3.598, 10.648], [9.534, 0.227, 7.385], [10.048, 5.121, 6.919], [8.015, 1.662, 11.466], [5.237, 14.278, 10.246], [6.073, 12.614, 6.683], [1.334, 12.794, 13.118], [5.704, 9.04, 6.301], [9.93, 8.095, 9.293], [7.516, 9.557, 0.616], [10.656, 10.642, 2.884], [11.356, 2.661, 11.829], [7.263, 2.591, 7.822]], "Te": [[13.308, 8.426, 2.955], [4.491, 5.818, 7.897], [1.444, 13.126, 9.021], [12.778, 14.071, 2.076], [10.793, 1.439, 9.094], [0.535, 5.274, 10.932], [0.643, 10.835, 3.164], [0.062, 2.95, 2.861], [2.303, 0.212, 1.47], [1.286, 9.987, 5.799], [4.171, 3.498, 4.111], [7.53, 2.178, 0.637], [0.686, 5.64, 5.931], [12.343, 12.273, 6.169], [1.236, 8.468, 8.95], [4.17, 10.804, 10.883], [10.744, 2.493, 1.363], [12.452, 10.665, 10.261], [8.44, 6.155, 0.887], [3.536, 1.839, 7.305], [3.25, 4.084, 0.053], [6.821, 7.663, 11.743], [12.778, 4.909, 9.224], [12.153, 5.551, 3.651], [4.992, 1.691, 13.905], [8.144, 3.851, 4.234], [2.013, 1.804, 11.467], [1.315, 14.308, 5.239], [2.612, 9.771, 0.215], [0.883, 5.776, 0.75]]}}, "structure_relaxed_by_dft": {"cubic_cell_side_angstrom": 14.399, "positions_angstrom": {"Ge": [[8.095, 8.083, 9.29], [5.479, 3.195, 8.415], [5.736, 1.61, 11.468], [5.878, 12.568, 4.542], [7.438, 11.766, 1.117], [7.255, 10.566, 6.999], [13.851, 12.871, 4.085], [6.843, 7.139, 7.232], [10.204, 3.695, 13.569], [3.888, 6.573, 4.654], [11.084, 12.33, 1.288], [9.899, 4.852, 2.48], [0.335, 9.917, 10.9], [12.346, 1.025, 13.46], [2.507, 3.015, 2.306], [4.499, 13.591, 2.226], [2.268, 10.952, 12.195], [0.79, 14.071, 11.518], [3.134, 0.591, 9.525], [10.398, 5.496, 9.003], [14.349, 2.144, 5.695], [7.476, 6.569, 4.906], [3.893, 8.123, 10.093], [13.643, 4.519, 13.122], [6.157, 4.689, 2.182], [13.446, 7.16, 8.043], [7.757, 4.307, 13.408], [11.151, 10.56, 12.422], [8.461, 9.393, 12.9], [8.672, 2.37, 9.714], [9.45, 11.729, 4.232], [10.834, 6.912, 5.6], [11.023, 14.254, 5.85], [1.55, 7.75, 13.256], [0.84, 7.768, 4.534]], "S": [[5.589, 12.762, 0.4], [7.344, 11.137, 3.425], [7.921, 10.339, 9.117], [2.914, 6.789, 11.784], [9.076, 13.214, 0.69], [9.366, 10.732, 6.215], [9.069, 11.35, 12.007], [2.442, 7.324, 3.01], [5.867, 7.165, 3.458], [8.707, 4.592, 10.172], [13.99, 8.37, 12.363], [12.06, 8.454, 6.526], [12.354, 11.594, 14.004], [9.503, 13.936, 4.163], [10.507, 8.565, 13.216], [5.988, 0.181, 3.633], [9.201, 7.857, 4.342], [11.959, 1.825, 5.547], [4.017, 11.832, 3.601], [11.682, 5.422, 13.705], [14.201, 2.466, 13.773], [13.01, 14.124, 11.638], [5.11, 3.561, 10.584], [9.606, 14.072, 7.574], [9.827, 5.279, 6.827], [7.935, 1.477, 11.664], [5.123, 14.207, 10.313], [6.198, 12.542, 6.726], [1.772, 12.89, 13.171], [5.696, 9.016, 6.592], [10.306, 7.666, 9.548], [7.388, 9.637, 0.474], [10.664, 10.643, 2.708], [11.16, 2.417, 12.018], [7.332, 2.057, 7.936]], "Te": [[13.299, 8.416, 2.912], [4.811, 5.522, 7.484], [1.295, 13.176, 9.135], [12.794, 14.182, 2.066], [10.718, 0.803, 9.368], [14.392, 5.256, 10.678], [0.694, 10.811, 2.985], [0.01, 2.93, 2.963], [2.291, 0.459, 1.792], [1.35, 10.1, 5.704], [4.16, 3.743, 4.185], [7.191, 2.245, 0.784], [0.475, 5.774, 6.128], [12.353, 12.045, 6.036], [1.39, 8.783, 8.719], [4.357, 10.714, 10.757], [10.555, 2.515, 1.548], [12.384, 10.775, 10.134], [8.393, 6.234, 0.843], [3.56, 1.836, 7.287], [3.057, 4.296, 0.028], [6.934, 7.663, 11.611], [12.598, 4.038, 9.063], [12.146, 5.593, 3.75], [4.724, 1.718, 13.864], [7.982, 4.053, 4.202], [1.984, 1.956, 11.42], [1.231, 14.161, 5.444], [2.721, 9.665, 0.045], [0.692, 5.908, 0.535]]}}, "run_times": ["melt and quench on a learned NEP in LAMMPS, and an anneal on PET-MAD-S 1.6, 6 runs (100 atoms): 743 to 1,045 s each on 4 vCPUs (Intel Xeon).", "r²SCAN+rVV10 relaxation in VASP, 6 runs (100 atoms): 525 to 1,382 s each on 16 vCPUs (AMD EPYC, Intel Xeon).", "r²SCAN response to a field in VASP, 4 runs (100 atoms): 1,699 to 3,325 s each on 16 vCPUs (AMD EPYC).", "r²SCAN+rVV10 force constants in VASP, 4 runs (100 atoms): 584 to 749 s each on 16 vCPUs (AMD EPYC).", "r²SCAN+rVV10 elastic constants in VASP, 6 runs (100 atoms): 790 to 1,566 s each on 16 vCPUs (AMD EPYC, Intel Xeon).", "HSE06 levels in VASP, 4 runs (100 atoms): 158 to 250 s each on 16 vCPUs (AMD EPYC, Intel Xeon).", "r²SCAN optical spectrum in VASP, 4 runs (100 atoms): 398 to 997 s each on 16 vCPUs (AMD EPYC, Intel Xeon)."]}